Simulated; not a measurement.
{"formula": "ErPO4", "space_group": "I4_1/amd", "property": "the optical frequencies, with the atoms that move in each", "method": {"name": "lattice dynamics at Γ, starting from the crystal as relaxed in vdW-DF-cx", "program": "VASP 6.6.1", "run_in": "vdW-DF-cx", "as_run": ["VASP calculated the vibrations at Γ from displacements in vdW-DF-cx, for the relaxed crystal."], "in_general": "The harmonic frequencies at the zone centre of the primitive cell are calculated in the ground state's own method and magnetic order, for a metal or an insulator. They leave out the longitudinal shift, anharmonicity and the rest of the zone, so they can't show that a crystal is stable. Against 15 or more crystals' measurements, r²SCAN's and HSE06's highest frequency was typically 2 or 3% off, more if soft. Our DFT code gives the force constants, or VASP the forces on displaced atoms, from which our own scripts take them. The scripts impose the crystal's symmetry and the acoustic sum rule, and find the modes.", "caveats": ["Our PAW files hold the 4f electrons of Er in the core, as those of a trivalent ion, so its 4f moments and levels are left out unless a method treats that shell by name."]}, "notes": ["VASP calculated the vibrations at Γ from displacements in vdW-DF-cx, for the relaxed crystal."], "structure": {"origin_choice": 2, "cell": {"a": 6.836, "c": 5.982}, "sites": [["Er", "4a", 0, 0.75, 0.125], ["P", "4b", 0, 0.25, 0.375], ["O", "16h", 0, 0.0732, 0.2128]], "relaxed_in": "vdW-DF-cx", "starting_structure": "a measured one from the Crystallography Open Database"}, "values": {"lowest_optical_vibration_at_Γ_in_cm⁻¹": 104, "highest_vibration_at_Γ_without_the_longitudinal_shift_in_cm⁻¹": 1041}, "notes_on_the_results": {"notes": ["Optical vibrations at Γ in cm⁻¹, each with the element that has the largest share of its kinetic energy: 104 (100% O), 130 (×2, 74% Er), 140 (94% Er), 180 (×2, 74% O), 201 (×2, 50% O), 227 (100% O), 265 (55% O), 301 (×2, 72% O), 307 (66% O), 308 (100% O), 336 (×2, 95% O), 398 (100% O), 469 (100% O), 491 (×2, 71% O), 542 (100% O), 551 (×2, 78% O), 611 (65% O), 633 (70% O), 960 (100% O), 969 (×2, 59% O), 974 (100% O), 998 (×2, 60% O), 1038 (56% O), 1041 (61% O). In a polar crystal these are the transverse frequencies.", "Each element's frequency in cm⁻¹, if one of its atoms moved in every primitive cell, all in step, with the other atoms held, as a root mean square over sites and directions: Er 154, P 716 and O 583. The root mean square of all the frequencies at Γ, with the three acoustic ones as zero, is 562 cm⁻¹."]}, "run_times": {"this_calculation": ["VASP, vdW-DF-cx forces in one displaced cell for Γ phonons, 8 runs (12 atoms, 4×4×4 k-mesh): 51 s to 2.1 min each on 16 vCPUs, summing to 11 min."]}}